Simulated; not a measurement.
{"material": "amorphous La₄₇Sr₃₀Al₁₂Si₁₁ oxide", "family": "amorphous high-κ oxides", "design": {"base": "La", "second": "Si", "second_percent": 11, "third": "Al", "third_percent": 12, "fourth": "Sr", "fourth_percent": 30, "nitrogen": 0}, "nominal_atomic_percent": {"Al": 4.99, "La": 19.54, "O": 58.42, "Si": 4.57, "Sr": 12.47}, "method": "One cell of this glass, which learned potentials quenched from the melt and DFT then relaxed. One cell's values scatter about the glass's. Springs kept the hot anions from pairing. So fast a quench leaves more disorder than a real glass has, and the composition may really crystallise or unmix. VASP then calculated the cells in r²SCAN+rVV10 at one k-point, without spin. A cell counts as relaxed if no force is over 0.15 eV/Å. A learned potential proposes how the ions follow a strain or a field, and directions in which it slides are pinned. That can leave one cell's modulus a fifth too high. The moduli are Voigt's averages, an upper bound. Neighbours are counted within 1.32 times the cation's usual distance to its three nearest anions, and their means are over the cations. The mean bond length averages each kind of bond's median. The formation energy is from the elements' crystals and molecules, whose runs had their own cutoff and k-meshes, with no correction. The electrons' responses are plain r²SCAN's. The spectrum is of independent electrons on a finer mesh, with the empty bands raised by HSE06's shift. Tauc's line is fitted where α is 30,000 to 200,000 per cm, and no gap is given where it ends well below the cells' lowest transitions. The index is at 633 nm, from ε∞ in a finite field, with that spectrum's dispersion.", "check_against_measurements": {"summary": "Against measurements on dense films and bulk glasses of oxides and oxynitrides, this method's mean error, and its root-mean-square error in a change, were: density 1% low and 5% (45 cases); Young's modulus 18% low and 21% (29 cases); index 1% high and 3% (34 cases); dielectric constant κ 3% low and 37% (76 cases); Tauc gap 13% low and 23% (31 cases, and 1 with no value). Over amorphous materials of all sorts, they were 1% high and 2% for 50 bond lengths, and 1% high and 13% for 53 coordination numbers. No formation energy or thermal conductivity was compared.", "properties": {"density": {"bar": "met", "least_change_taken_as_resolved": "12%"}, "Young's modulus": {"bar": "missed, with an error in a change of 21% (23% among films), against a bar of 11% and 64% for predicting no change", "least_change_taken_as_resolved": "26%"}, "refractive index": {"bar": "missed, with an error in a change of 4.1% among films, against a bar of 3.5% and 19% for predicting no change", "least_change_taken_as_resolved": "7%"}, "dielectric constant κ": {"bar": "missed, with an error in a change of 37% (45% among films), against a bar of 15% and 90% for predicting no change", "least_change_taken_as_resolved": "57%"}, "Tauc gap": {"bar": "missed, with an error in a change of 23%, against a bar of 9% and 39% for predicting no change", "least_change_taken_as_resolved": "26%"}, "mean bond length": {"bar": "missed, with an error in a change of 2.7% among films, against a bar of 2% and 22% for predicting no change", "least_change_taken_as_resolved": "4%"}, "mean coordination number": {"bar": "missed, with an error in a change of 13% (15% among films), against a bar of 10% and 69% for predicting no change", "least_change_taken_as_resolved": "17%"}}}, "known_limit": "In the comparison with measurements, five of nine films with much La or Zr had a calculated κ of 1.6 to 1.8 times the measured one, though two of LaLuO₃ had a third too little. So a rise in κ that comes from adding either may not be real.", "atoms_in_the_cell": {"Al": 4, "La": 20, "O": 58, "Si": 5, "Sr": 12}, "density_g_per_cm3": 5.096, "youngs_modulus_gpa": 82.815, "mean_coordination": 5.805, "mean_bond_length_angstrom": 2.378, "formation_energy_ev_per_atom": -3.439, "bulk_modulus_gpa": 75.475, "shear_modulus_gpa": 31.438, "failures": [], "structure_from_the_learned_potential": {"cubic_cell_side_angstrom": 11.817, "positions_angstrom": {"Al": [[2.304, 4.805, 9.609], [8.591, 8.132, 5.154], [3.587, 7.584, 3.996], [2.646, 6.301, 1.396]], "La": [[2.478, 0.328, 10.749], [11.163, 2.641, 4.377], [5.176, 6.376, 10.251], [4.776, 9.161, 0.937], [10.992, 8.605, 7.18], [11.512, 6.522, 3.859], [11.124, 6.333, 10.4], [5.775, 8.806, 6.437], [0.644, 3.849, 0.98], [6.507, 0.5, 11.695], [7.985, 5.836, 7.121], [11.514, 0.383, 8.099], [2.398, 0.686, 2.355], [8.447, 3.268, 10.055], [7.992, 2.34, 6.5], [4.917, 2.682, 8.762], [6.134, 6.256, 3.179], [2.12, 10.134, 5.982], [7.58, 11.426, 3.44], [0.847, 8.942, 1.157]], "O": [[2.998, 6.413, 9.212], [3.497, 8.295, 5.627], [9.431, 3.865, 5.862], [4.135, 0.9, 0.491], [6.669, 1.837, 4.541], [9.681, 0.998, 3.271], [0.867, 5.099, 5.252], [10.956, 8.292, 2.437], [9.914, 10.046, 9.053], [0.568, 2.317, 6.661], [2.288, 7.447, 2.783], [4.212, 10.7, 7.31], [9.728, 10.278, 11.731], [0.502, 8.581, 5.276], [0.313, 6.891, 8.238], [8.039, 6.209, 1.695], [6.31, 7.068, 8.195], [2.708, 4.588, 1.782], [1.011, 10.076, 8.009], [6.246, 2.514, 10.55], [6.583, 10.732, 5.4], [6.804, 10.465, 1.464], [6.894, 3.788, 7.892], [2.751, 9.868, 11.624], [8.421, 8.662, 6.865], [6.468, 10.257, 8.51], [11.742, 11.411, 10.452], [1.183, 2.447, 3.126], [1.129, 6.52, 0.498], [6.644, 1.552, 1.991], [9.579, 4.736, 11.805], [9.307, 1.525, 8.204], [7.085, 5.185, 11.223], [8.941, 7.22, 11.262], [4.354, 2.142, 3.299], [4.126, 5.954, 4.426], [4.742, 0.186, 9.67], [1.192, 1.704, 0.336], [4.972, 8.299, 3.166], [8.748, 9.366, 3.927], [5.893, 8.399, 11.008], [3.341, 2.49, 6.421], [9.493, 5.355, 8.786], [0.752, 4.516, 10.359], [8.719, 1.778, 11.761], [6.274, 3.928, 2.821], [11.625, 8.748, 10.684], [2.748, 11.484, 4.356], [10.702, 11.09, 6.296], [0.564, 11.027, 2.069], [4.198, 6.748, 0.701], [9.889, 6.977, 5.479], [3.744, 4.056, 10.317], [6.037, 0.863, 7.547], [7.123, 7.13, 5.08], [2.068, 4.106, 7.963], [10.825, 4.221, 2.763], [2.13, 1.495, 8.595]], "Si": [[10.73, 10.117, 10.469], [5.327, 11.377, 8.299], [8.374, 5.864, 0.138], [5.939, 2.388, 3.198], [2.026, 2.562, 7.361]], "Sr": [[11.009, 10.391, 3.965], [2.842, 3.912, 4.21], [2.36, 6.344, 6.737], [10.737, 0.562, 0.777], [7.813, 8.598, 9.574], [8.766, 8.684, 1.467], [2.011, 8.603, 9.606], [11.347, 4.619, 7.308], [4.609, 3.378, 0.644], [8.65, 3.291, 1.93], [4.648, 0.648, 5.439], [8.382, 11.045, 7.227]]}}, "structure_relaxed_by_dft": {"cubic_cell_side_angstrom": 11.772, "positions_angstrom": {"Al": [[2.289, 4.759, 9.575], [8.536, 8.12, 5.117], [3.519, 7.609, 3.982], [2.69, 6.288, 1.371]], "La": [[2.478, 0.287, 10.696], [11.124, 2.646, 4.375], [5.167, 6.349, 10.233], [4.76, 9.195, 0.939], [10.933, 8.565, 7.19], [11.418, 6.462, 3.857], [11.077, 6.297, 10.348], [5.734, 8.751, 6.382], [0.651, 3.811, 0.959], [6.548, 0.48, 11.62], [7.943, 5.806, 7.04], [11.443, 0.4, 8.11], [2.41, 0.662, 2.346], [8.425, 3.254, 9.995], [7.969, 2.318, 6.476], [4.894, 2.675, 8.713], [6.016, 6.276, 3.043], [2.106, 10.123, 6.042], [7.579, 11.402, 3.423], [0.827, 8.897, 1.13]], "O": [[3.015, 6.347, 9.173], [3.449, 8.266, 5.636], [9.378, 3.875, 5.842], [4.148, 0.77, 0.516], [6.647, 1.848, 4.52], [9.647, 1.0, 3.28], [0.832, 5.021, 5.24], [10.904, 8.217, 2.422], [9.821, 10.065, 9.036], [0.576, 2.272, 6.619], [2.245, 7.432, 2.736], [4.207, 10.658, 7.284], [9.681, 10.269, 11.73], [0.5, 8.53, 5.316], [0.321, 6.837, 8.217], [8.034, 6.17, 1.707], [6.25, 7.038, 8.154], [2.673, 4.575, 1.767], [0.976, 10.021, 8.046], [6.229, 2.506, 10.509], [6.575, 10.698, 5.375], [6.791, 10.428, 1.446], [6.866, 3.759, 7.837], [2.724, 9.808, 11.579], [8.364, 8.638, 6.835], [6.469, 10.235, 8.513], [11.688, 11.381, 10.436], [1.169, 2.426, 3.099], [1.293, 6.577, 0.311], [6.617, 1.574, 1.959], [9.574, 4.716, 11.752], [9.323, 1.6, 8.224], [7.069, 5.162, 11.184], [8.919, 7.204, 11.223], [4.326, 2.118, 3.276], [4.055, 5.965, 4.357], [4.722, 0.213, 9.624], [1.235, 1.703, 0.33], [4.888, 8.381, 3.183], [8.759, 9.371, 3.922], [5.863, 8.383, 10.97], [3.362, 2.448, 6.396], [9.433, 5.395, 8.731], [0.708, 4.444, 10.276], [8.706, 1.769, 11.719], [6.213, 3.946, 2.818], [11.527, 8.712, 10.62], [2.711, 11.443, 4.372], [10.668, 11.074, 6.289], [0.575, 10.98, 2.055], [4.329, 6.663, 0.831], [9.819, 6.951, 5.466], [3.705, 4.001, 10.303], [6.041, 0.863, 7.505], [7.064, 7.138, 4.99], [2.083, 4.066, 7.924], [10.792, 4.221, 2.729], [2.116, 1.456, 8.56]], "Si": [[10.655, 10.099, 10.445], [5.324, 11.341, 8.269], [8.362, 5.841, 0.143], [5.911, 2.396, 3.178], [2.035, 2.52, 7.323]], "Sr": [[11.018, 10.332, 3.969], [2.836, 3.888, 4.195], [2.329, 6.318, 6.704], [10.72, 0.583, 0.801], [7.767, 8.537, 9.522], [8.724, 8.655, 1.467], [1.989, 8.494, 9.608], [11.298, 4.548, 7.323], [4.583, 3.309, 0.638], [8.601, 3.311, 1.923], [4.65, 0.627, 5.401], [8.341, 11.011, 7.186]]}}, "run_times": ["melt and quench on the learned potential PET-MAD-S 1.6 (with VASP's single points, to correct its pressure), 6 runs (96 to 99 atoms): 6,848 to 7,139 s each on 4 vCPUs (AMD EPYC).", "r²SCAN+rVV10 relaxation in VASP, 6 runs (96 to 99 atoms): 531 to 4,820 s each on 16 vCPUs (AMD EPYC, Intel Xeon).", "r²SCAN response to a field in VASP, 4 runs (96 to 99 atoms): 1,920 to 3,274 s each on 16 vCPUs (AMD EPYC, Intel Xeon).", "r²SCAN+rVV10 force constants in VASP, 4 runs (96 to 99 atoms): 1,040 to 1,668 s each on 16 vCPUs (AMD EPYC, Intel Xeon).", "r²SCAN+rVV10 elastic constants in VASP, 6 runs (96 to 99 atoms): 1,469 to 2,708 s each on 16 vCPUs (AMD EPYC, Intel Xeon).", "HSE06 levels in VASP, 4 runs (96 to 99 atoms): 464 to 616 s each on 16 vCPUs (AMD EPYC, Intel Xeon).", "r²SCAN optical spectrum in VASP, 4 runs (96 to 99 atoms): 998 to 1,326 s each on 16 vCPUs (AMD EPYC, Intel Xeon)."]}